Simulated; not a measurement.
{"formula": "Ag2MgNiF6", "space_group": "Fm-3m", "property": "relaxed structure and formation energy", "method": {"name": "r²SCAN+U (U = 2.4 eV on Ni)", "program": "dft", "known_error": "On oxides and halides with a U in our tests, it missed measured formation enthalpies by 0.03 eV per atom and volumes by 1% on average. Its competing phases and elements may have used any of our builds. Put on one zero, their energies agreed within 0.13 meV per atom in nine of ten, but about one magnetic run in fifty ended in another state."}, "notes": ["A learned potential took the relaxation's first steps, and DFT finished it. No distortion of lower symmetry was looked for, except any that an order of spins or orbitals brings, so the crystal may be unstable against one.", "The hull is built from a list of measured and predicted phases of these elements, in the same method. Most of those were relaxed by a learned potential and then loosely by DFT, which in a few left the potential's cell as it was.", "The energies of the metals with a U, and of O₂, F₂ and Cl₂, each have a shift that is fitted to measured formation enthalpies.", "In our tests on fluorides of Cr and Co, the method favoured the metal's higher valence by about 0.2 eV per metal atom, which bears on the energy above the hull.", "The formation energy is relative to fcc Ag, hcp Mg, Ni's fitted energy and F₂'s fitted energy.", "Our list of phases has no other structure of this formula, so none was compared.", "Its gap is called direct or indirect in the zone of the magnetic cell, which is twice as large as the crystal's primitive cell and folds its bands.", "In our tests on five chlorides and bromides, the gap in r²SCAN with a U was up to 1.5 eV too narrow. We have tested no fluoride, whose gap may be several eV too narrow.", "r²SCAN+U can choose the wrong magnetic order, or give one to a crystal that really has none."], "structure": {"cell": {"a": 7.862}, "sites": [["Ag", "8c", 0.25, 0.25, 0.25], ["Mg", "4a", 0, 0, 0], ["Ni", "4b", 0.5, 0.5, 0.5], ["F", "24e", 0.248, 0, 0]], "relaxed_in": "r²SCAN+U (U = 2.4 eV on Ni)", "before_relaxation": {"source": "a calculated one from the Alexandria database", "space_group": "Fm-3m", "cell": {"a": 7.987}, "sites": [["Ag", "8c", 0.25, 0.25, 0.25], ["Mg", "4a", 0, 0, 0], ["Ni", "4b", 0.5, 0.5, 0.5], ["F", "24e", 0.2485, 0, 0]]}}, "values": {"formation_energy_eV_per_atom": -2.303, "energy_above_hull_meV_per_atom": 24, "band_gap_eV": 2.52, "gap_is_direct": false, "least_direct_gap_eV": 2.57, "density_g_per_cm3": 5.64, "volume_Å3_per_atom": 12.15, "magnetic_order": "antiferromagnetic", "kind_of_order_is_decided_in_this_method": true, "net_moment_μB_per_formula_unit": 0.0, "dimensions_of_bonding": 3, "is_polar": false, "nearest_neighbours_Å": {"Mg–F": 1.95, "Ni–F": 1.98, "Ag–F": 2.78}, "neighbours": {"Ag": "12 F at 2.78 Å [AgF₁₂ cuboctahedron]", "Mg": "6 F at 1.95 Å [MgF₆ octahedron]", "Ni": "6 F at 1.98 Å [NiF₆ octahedron]", "F": "1 Mg at 1.95 Å, 1 Ni at 1.98 Å and 4 Ag at 2.78 Å"}, "shortest_distances_of_other_pairs_Å": {"Ag–Mg": 3.4, "Ag–Ni": 3.4, "Ag–Ag": 3.93, "Mg–Ni": 3.93}, "lowest_mixture_of_other_formulas": [{"formula": "AgMgF3", "space_group": "R-3c", "share_of_atoms": 0.5, "formation_energy_eV_per_atom": -2.788, "structure_is_from": "the Materials Project"}, {"formula": "AgNiF3", "space_group": "I4/mcm", "share_of_atoms": 0.5, "formation_energy_eV_per_atom": -1.866, "structure_is_from": "our own calculations"}], "energy_above_that_mixture_meV_per_atom": 24}, "notes_on_the_results": {"notes": ["The lowest orders that were compared lie within 1 meV per magnetic atom of each other, so in this method the crystal would order only below about 10 K, if at all, unless other pairs of spins couple more strongly.", "Through its 12 F, Ag shares faces with 6 Ag, 4 Mg and 4 Ni, and corners with 12 Ag. Through its 6 F, Mg shares faces with 8 Ag, and corners with 6 Ni. Through its 6 F, Ni shares faces with 8 Ag, and corners with 6 Mg.", "Occupations of the d shells' natural orbitals, out of 1 for each spin, with U = 2.4 eV on Ni: Ni, majority 1.00 × 5 and minority 1.00 × 3, 0.10 × 2."]}, "run_times": {"relaxation_and_ground_state": ["The learned potential PET-OMat, first guess at the structure, which DFT may not use (10 atoms): 10 s on 4 vCPUs (AMD EPYC).", "r²SCAN+U single point, 5 runs: from 7 s (10 atoms, 4×4×4 k-mesh, light settings) to 16 s (20 atoms, 32 k-points, spin-polarised, light settings) on 4 vCPUs (AMD EPYC), summing to 56 s.", "r²SCAN+U relaxation (10 atoms, 4×4×4 k-mesh, spin-polarised, 5 steps): 16 s on 4 vCPUs (AMD EPYC).", "r²SCAN+U relaxation, 3 runs (spin-polarised, 2 steps): from 6 s (10 atoms, 7×7×7 k-mesh) to 15 s (20 atoms, 216 k-points) on 16 vCPUs (AMD EPYC), summing to 29 s.", "r²SCAN+U single point with band energies, 2 runs (20 atoms, 216 k-points, spin-polarised): 18 s (bands at 8 k-points) and 25 s (bands at 48 k-points) on 16 vCPUs (AMD EPYC).", "Together these used 25 vCPU-minutes."]}}